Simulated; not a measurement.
{"formula": "CuF2", "space_group": "C2/m", "property": "band gap", "method": {"name": "HSE06, without phonons or spin–orbit coupling", "program": "dft", "known_error": "In our tests on 44 magnetic insulators of 3d metals, HSE06 missed the measured gap, mostly an edge of absorption, by 0.7 eV on average, and was usually too wide."}, "notes": ["Whether the gap is direct is judged in the zone of the magnetic cell, which is twice as large as the crystal's primitive cell and folds its bands.", "Excitations within a partly filled d shell can absorb light far below this gap.", "The remaining notes are on the crystal's structure and ground state.", "r²SCAN can choose the wrong magnetic order, or give one to a crystal that really has none."], "caution": "The crystal's structure or ground state is in some doubt; see the notes after the results.", "values": {"band_gap_eV": 3.99, "gap_type": "indirect", "least_direct_gap_eV": 4.04, "sizes_of_the_largest_moments_within_atomic_spheres_μB": {"Cu": 0.83}}, "measured": ["Measured on CuF2 (P21/c): ordered moment 0.75 μB (for Cu, at 1.9 K, by neutron diffraction, on a powder).", "Measured on CuF2 (monoclinic distorted rutile, P21/c): ordered moment 0.75 μB (for Cu, neutron powder diffraction)."], "structure": {"cell": {"a": 4.874, "b": 9.337, "c": 4.423, "beta": 90.06}, "sites": [["Cu", "2a", 0, 0, 0], ["Cu", "4h", 0, 0.3374, 0.5], ["F", "4i", 0.3134, 0, 0.7514], ["F", "8j", 0.184, 0.1657, 0.2601]], "relaxed_in": "r²SCAN", "starting_structure": "a calculated one from the Alexandria database"}, "ground_state": {"method": "r²SCAN", "program": "dft", "energy_above_hull_meV_per_atom": 57, "band_gap_eV": 0.75, "magnetic_order": "antiferromagnetic"}, "notes_on_the_results": {"notes": ["The remaining notes are on the crystal's structure and ground state.", "The crystal's relaxation began in space group P-31m with 9 atoms in the primitive cell, and didn't keep that symmetry.", "The crystal lies 57 meV per atom above another structure of this formula, a measured one (COD 1533167) in space group P2_1/c.", "Against the structure on which the magnetic orders were first compared, the lowest one's relaxation strains the crystal by up to 6.1% and shifts atoms by up to 0.10 Å."]}, "run_times": {"this_property": ["HSE06 single point with band energies (18 atoms, 48 k-points, bands at 5 k-points, spin-polarised): 58 s on 16 vCPUs (Intel Xeon)."]}}